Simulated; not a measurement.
{"formula": "Sr3GaRhO6", "space_group": "R-3c", "property": "dielectric response", "method": {"name": "r²SCAN perturbation theory, at 0 K", "program": "dft", "known_error": "In our tests against measurements, in r²SCAN, electronic permittivities under 5, in transition metals' compounds, were typically 10% off (4 crystals), and static ones under 20 were 4% off (85, mostly measured at room temperature)."}, "notes": ["The indices and the reflectance, at normal incidence, hold well below the gap and above the vibrations, and the polarisability is by Clausius and Mossotti's relation. A single permittivity is a mean over directions, and the single index and the reflectance follow from the mean electronic permittivity. The principal indices are listed lowest first, and the birefringence is their spread.", "Tensors have x along a and y in the plane of a and b, and a Born tensor is that of the atom at its site's listed position, with a row for each direction of the field.", "The listed frequencies are harmonic, at Γ and transverse, with each degenerate set given once. Stability away from Γ wasn't calculated.", "The remaining notes are on the crystal's structure and ground state.", "In our tests on compounds of Rh, Ir, Pd, Pt or Au with oxygen or a halogen, the gap in r²SCAN was typically 30 to 50% narrower than HSE06's, which may itself be too wide."], "values": {"static_permittivity": 13.4, "electronic_permittivity": 4.44, "ionic_permittivity": 9.01, "refractive_index": 2.11, "principal_refractive_indices": [2.034, 2.034, 2.248], "birefringence": 0.214, "reflectance_below_the_gap": 0.127, "electronic_polarisability_Å3_per_formula_unit": 18.6, "static_permittivity_tensor": [[12.5, 0, 0], [0, 12.5, 0], [0, 0, 15.4]], "electronic_permittivity_tensor": [[4.14, 0, 0], [0, 4.14, 0], [0, 0, 5.05]], "born_charges_e": [{"site": "Sr", "mean": 2.65, "tensor": [[2.74, 0, 0], [0, 2.96, 0.26], [0, 0.19, 2.24]]}, {"site": "Ga", "mean": 2.95, "tensor": [[2.06, 0, 0], [0, 2.06, 0], [0, 0, 4.73]]}, {"site": "Rh", "mean": 1.52, "tensor": [[1.02, -0.02, 0], [0.02, 1.02, 0], [0, 0, 2.53]]}, {"site": "O", "mean": -2.07, "tensor": [[-1.65, 0.44, -0.14], [0.37, -2.22, 0.33], [-0.23, 0.41, -2.33]]}], "infrared_active_frequencies_cm-1": [119, 120, 130, 151, 175, 187, 195, 269, 275, 275, 336, 400, 412, 436, 515, 520, 570], "permittivity_that_each_adds": [0.71, 0.0, 0.27, 0.04, 0.16, 3.85, 0.13, 0.84, 0.98, 0.0, 0.65, 0.03, 0.14, 0.3, 0.35, 0.03, 0.51], "other_optical_frequencies_cm-1": [111, 113, 124, 130, 164, 168, 183, 188, 206, 228, 228, 246, 254, 273, 288, 368, 372, 399, 460, 514, 555, 565, 598, 603, 626], "highest_polar_longitudinal_frequency_cm-1": 640}, "structure": {"cell": {"a": 9.548, "c": 11.073}, "sites": [["Sr", "18e", 0.3707, 0, 0.25], ["Ga", "6a", 0, 0, 0.25], ["Rh", "6b", 0, 0, 0], ["O", "36f", 0.0196, 0.1681, 0.3765]], "relaxed_in": "r²SCAN", "starting_structure": "a guess, made by putting other elements into another crystal's structure, and relaxing or resizing it with learned potentials"}, "ground_state": {"method": "r²SCAN", "program": "dft", "energy_above_hull_meV_per_atom": 0, "magnetic_order": "none"}, "notes_on_the_results": {"notes": ["Of the 9.01 that the ions add to the mean permittivity, 3.85 comes from the vibration at 187 cm⁻¹ (kinetic energy 47% Sr, 33% Rh and 19% O), 0.98 from that at 275 cm⁻¹ (59% O and 33% Ga) and 0.84 from that at 269 cm⁻¹ (63% O and 32% Ga). The lowest vibration that adds 0.1 or more is at 119 cm⁻¹ (60% Sr, 19% Ga and 13% Rh), and adds 0.71. The polar vibrations' mean frequency, weighted by what each adds and taken over inverse squares, is 201 cm⁻¹.", "The lowest optical vibration's kinetic energy is 96% Sr, and the highest one's 100% O.", "The structure's symmetry forbids piezoelectricity."]}, "run_times": {"this_property": ["r²SCAN DFPT Γ-point phonons, permittivity and Born charges with their ground state (22 atoms, 54 k-points, further k-points of its own for the field's response): 61 s on 16 vCPUs (AMD EPYC)."]}}